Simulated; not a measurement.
{"formula": "Co2Si3", "space_group": "P-4c2", "property": "magnetic ground state among collinear orders", "method": {"name": "r²SCAN", "program": "dft", "known_error": "On metals of V to Ni other than oxides and halides in our tests, it told rightly whether a magnet has a net moment or is an antiferromagnet in 82 of 96, made strong magnets' net moments 14% too large on average, and gave moments to 13 of 22 that have no magnetic order."}, "notes": ["The moments are spins alone, and a site's is that within a sphere whose radius is about 0.4 of its atom's shortest bond.", "A label such as Co1 counts that element's sites, in the structure's order.", "Moments that are too large can reverse the polarisation's sign, as they do in iron.", "A real form can lie above another if it is made at high pressure or temperature. DFT can also misrank two forms, as r²SCAN puts rutile above anatase, and hcp Co above bcc.", "r²SCAN puts the magnetic metals Cr, Fe and Co too low in energy beside many of their compounds, so one that has been made can seem unstable, most of all where that element is among its competing phases.", "In our tests r²SCAN made most magnetic metals' net moments too large, a few by over half. A weak moment can be several times too large, and even a large one may not be real."], "caution": "Some of these results are doubtful; see the notes after them.", "structure": {"cell": {"a": 5.35, "c": 8.336}, "sites": [["Co", "2a", 0, 0, 0.25], ["Co", "2d", 0.5, 0.5, 0], ["Co", "4i", 0, 0.5, 0.1304], ["Si", "4e", 0.3276, 0.3276, 0.25], ["Si", "8j", 0.1519, 0.3007, 0.9057]], "relaxed_in": "r²SCAN", "starting_structure": "a calculated one from the Materials Project"}, "values": {"magnetic_order": "ferromagnetic", "kind_of_order_is_decided_in_this_method": true, "net_moment_μB_per_formula_unit": 0.98, "magnetisation_T": 0.19, "site_moments_μB": {"Co1": 0.43, "Co2": 0.49, "Co3": 0.51}, "spin_polarisation_at_fermi_level_percent": -19, "list_of_orders": [{"order": "parallel spins", "energy_meV_per_magnetic_atom": 0}, {"order": "spins opposed in all of the Co1–Co3 pairs at 4.15 Å (0.2 μB on only 1/4 of the Co)", "energy_meV_per_magnetic_atom": 7.6}, {"order": "no moments", "energy_meV_per_magnetic_atom": 8.1}]}, "ground_state": {"method": "r²SCAN", "program": "dft", "energy_above_hull_meV_per_atom": 264}, "notes_on_the_results": {"notes": ["By their coarse meshes of k-points, the list's energies can be several meV off.", "The polarisation is averaged over about 0.1 eV, and is negative since it favours the minority spin.", "Another structure of this formula, one from OQMD in space group P-3m1, lies 204 meV per atom below the crystal.", "DFT often gives a metal weak moments that the real one lacks, so this one's may not be real.", "This is the lowest state found from ten collinear starts. The list's distances and energies, per Co, are from rougher runs with fewer k-points, on the structure relaxed from parallel spins. With the full k-points, and relaxed only where that promised a gain, the best other state lies 9.2 meV per Co higher."]}}